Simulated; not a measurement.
{"reaction": "WHBr5 → WBr4 + HBr", "what": "Reductive elimination of H–Br from pentabromohydridotungsten, in the gas", "about": "Each species is calculated as one uncharged molecule in vacuum, in its lowest form found, whatever its form in a real solid, liquid or vapour. Molecules are chosen to fill series, and some have never been made.", "series": ["Reductive elimination of H–X from WHX5, in the gas"], "method": {"program": "The DFT code, in Gaussian basis sets, with all electrons and scalar relativity (X2C).", "structures": "Shapes, conformers and spins were searched with the learned potential OrbMol-v2. The lowest few of each spin were then relaxed in PBE0-D3(BJ), which also gave the harmonic vibrations. That used x2c-TZVPPall on C and H, and the energies' basis on other atoms.", "energies": "Single points on those structures, each with a search for lower electronic states, in x2c-TZVPPall (quadruple zeta from K on) with added diffuse functions, and with no counterpoise correction. Open shells are unrestricted, and so is a singlet where that lowers it. Each species has the spin that is lowest in ωB97M-V, which is the main method. ωB97M(2) is a double hybrid. Its second-order term can fail badly for a partly filled d shell, above all in the first row.", "CCSD(T)": "On restricted Hartree–Fock orbitals, in x2c-TZVPPall, plus MP2's change on going to x2c-QZVPPall with added diffuse functions. Hf to Hg instead have cc-pwCVTZ-PP and cc-pwCVQZ-PP, with core potentials. The valence is correlated, with any shells just under it, and the rest is frozen. It isn't extrapolated to a complete basis.", "thermal_terms": "An ideal gas at 1 bar, of rigid rotors with PBE0-D3(BJ)'s unscaled harmonic vibrations. The entropy of modes under about 100 cm⁻¹ is damped by Grimme's formula. Only one conformer counts, so entropies and free energies of floppy molecules are rough. All the methods share these terms, and the spin–orbit shift.", "charges_and_bond_orders": "Intrinsic charges and spin populations come from the DFT code's own form of intrinsic atomic orbitals, and bond orders are Wiberg–Mayer indices in similar orbitals.", "spin_orbit_coupling": "Its shift is that of self-consistent two-component PBE0, in a triple-zeta basis with spin–orbit core potentials on heavy atoms. A light degenerate radical has its first-order lowering instead, and a free F, Cl or Br atom has its hydride's shift plus that lowering (an atom's from the DFT code's built-in PBE atom)."}, "check_against_measurements": "This reaction counts as unchecked, as the check had too few cases like it. On 16 measured enthalpies of reductive elimination (of H2, CH4, SiH4 or a halogen, mostly from groups 13 and 14), ωB97M-V is off by a mean of 11 kJ/mol (3.7%), and passes the marks that were set beforehand.", "check_of_the_search": "Of 139 random reactions that were searched again, with 2.5 times the effort and other random starts, 0 of 263 species and 2 of 32 saddles came out over 4 kJ/mol lower. The largest fall in a barrier was 41 kJ/mol (13%). The reaction enthalpies moved by a mean of 0.1 kJ/mol (0.04%). That leaves out 1 whose repeat hadn't ended.", "doubts": ["Some of these results are doubtful; see the notes after them."], "products_less_reactants": {"enthalpy_at_298_K_kJ_per_mol": {"ωB97M-V": -46.7, "PBE0-D3(BJ)": -12.4, "r²SCAN-D4": 0.5, "ωB97M(2)": -6.8, "CCSD(T)": -18.8}, "agreement": "The 5 values leave its sign open, as at least one is within 4 kJ/mol of zero. They span 47 kJ/mol, or 101% of ωB97M-V's.", "its_parts_kJ_per_mol": {"ωB97M-V electronic energy": -40.2, "spin–orbit shift": -0.1, "PBE0-D3(BJ) zero-point energy": -9.6, "heating to 298 K": 3.2}, "PBE0-D3(BJ)_entropy_at_298_K_J_per_mol_K": 137, "ωB97M-V_Gibbs_energy_at_1_bar_kJ_per_mol": {"298 K": -88, "500 K": -115, "700 K": -141}, "D3(BJ)_dispersion's_part_of_PBE0's_value_kJ_per_mol": 16.2}, "barrier": {"path": "One step, in the reactant's spin, in which a hydrogen moves from the centre to the ligand, which leaves. No other mechanism was searched, and one may be faster. No saddle in the product's spin was searched, nor the crossing to it, so the real rate may be higher or lower by powers of ten.", "no_result": "The learned potential OrbMol-v2 found a saddle point, but neither PBE0-D3(BJ) nor ωB97M-V gave one from it that joins these reactants and products. That doesn't show that there is none."}, "species": [{"species": "WHBr5", "name": "pentabromohydridotungsten", "formula": "HBr5W", "spin": "singlet", "starts_relaxed": {"by the learned potential": 16, "by DFT, until clearly higher": 3}, "in_PBE0-D3(BJ)": {"bonds_to_the_centre": [{"ligand": "H", "count": 1, "distances_Å": {"W–H": 1.65}, "bond_order": 0.74, "relaxed_force_constant_N_per_m": 269, "ligand's_intrinsic_charge_e": -0.03}, {"ligand": "Br", "count": 2, "distances_Å": {"W–Br": 2.426}, "bond_order": 0.98, "relaxed_force_constant_N_per_m": 147, "ligand's_intrinsic_charge_e": -0.2}, {"ligand": "Br", "count": 1, "distances_Å": {"W–Br": 2.439}, "bond_order": 0.92, "relaxed_force_constant_N_per_m": 180, "ligand's_intrinsic_charge_e": -0.24}, {"ligand": "Br", "count": 1, "distances_Å": {"W–Br": 2.514}, "bond_order": 0.85, "relaxed_force_constant_N_per_m": 60, "ligand's_intrinsic_charge_e": -0.26}, {"ligand": "Br", "count": 1, "distances_Å": {"W–Br": 2.389}, "bond_order": 1.11, "relaxed_force_constant_N_per_m": 209, "ligand's_intrinsic_charge_e": -0.11}], "angles_degrees": {"Br–W–Br": [81, 86, 87, 91, 99, 105, 126, 134, 163], "Br–W–H": [64, 72, 74, 128, 139]}, "centre's_charge_e": {"intrinsic": 1.0, "Bader": 2.02}, "dipole_moment_D": 1.17, "highest_filled_level_eV": -7.6, "orbital_gap_eV": 3.0, "zero_point_energy_kJ_per_mol": 33.8, "entropy_at_298_K_J_per_mol_K": 473, "strongest_harmonic_infrared_bands_[cm⁻¹,km/mol]": [[232, 42], [251, 15], [265, 58], [274, 58], [787, 32]], "atoms_Å": "W 0.000 0.000 0.000; H -1.182 -0.031 1.151; Br 0.264 0.514 -2.356; Br 0.138 -2.193 1.014; Br 2.415 0.115 0.325; Br -2.289 -0.648 -0.813; Br -0.250 2.215 0.859"}}, {"species": "WBr4", "name": "tungsten tetrabromide", "formula": "Br4W", "spin": "triplet", "⟨S²⟩_in_ωB97M-V": 2.011, "spins_tried": ["singlet", "triplet"], "electronic_energies_of_other_low_spins_over_this_one_kJ_per_mol": {"broken-symmetry singlet (a mixture of spins, with ⟨S²⟩ = 1.00 in ωB97M-V)": {"ωB97M-V": 29.6, "PBE0-D3(BJ)": 31.2, "r²SCAN-D4": 35.3, "ωB97M(2)": 28.0}}, "starts_relaxed": {"by the learned potential": 22, "by DFT, until clearly higher": 10}, "in_PBE0-D3(BJ)": {"bonds_to_the_centre": [{"ligand": "Br", "count": 4, "distances_Å": {"W–Br": 2.379}, "bond_order": 1.06, "relaxed_force_constant_N_per_m": 251, "ligand's_intrinsic_charge_e": -0.24}], "angles_degrees": {"Br–W–Br": [109, 110]}, "centre's_charge_e": {"intrinsic": 0.96, "Bader": 1.73}, "centre's_intrinsic_spin_population": 1.71, "dipole_moment_D": 0.0, "highest_filled_level_eV": -6.43, "orbital_gap_eV": 3.37, "zero_point_energy_kJ_per_mol": 8.4, "entropy_at_298_K_J_per_mol_K": 412, "strongest_harmonic_infrared_bands_[cm⁻¹,km/mol]": [[286, 124]], "atoms_Å": "W 0.000 0.000 0.000; Br 0.565 -2.307 0.128; Br 0.097 0.716 -2.266; Br 1.535 1.269 1.300; Br -2.201 0.324 0.841"}}, {"species": "HBr", "name": "hydrogen bromide", "formula": "HBr", "smiles": "Br", "spin": "singlet"}], "notes_on_the_results": {"doubts": ["ωB97M-V's reaction energy is 28 kJ/mol below CCSD(T)'s -12 (both electronic), so the main value is unsure."]}, "run_times": ["search over shapes, conformers and spins, with the learned potential OrbMol-v2, 3 runs (2 to 7 atoms): 10 to 33 s each on 4 vCPUs (AMD EPYC).", "PBE0-D3(BJ) relaxations and vibrations, in the DFT code, 2 runs (5 to 7 atoms): 871 to 3,952 s each on 8 vCPUs (AMD EPYC).", "single points in four functionals, with PBE0's charges and bond orders, in the DFT code, 3 runs (5 to 7 atoms): 151 to 295 s each on 8 vCPUs (AMD EPYC).", "PBE0-D3(BJ) relaxations and vibrations, in the DFT code (2 atoms): 6 s on 4 vCPUs (AMD EPYC).", "single points in four functionals, with PBE0's charges and bond orders, in the DFT code (2 atoms): 10 s on 4 vCPUs (AMD EPYC).", "PBE0 single points without and with spin–orbit coupling, in the DFT code (7 atoms): 19 s on 8 vCPUs (AMD EPYC).", "CCSD(T) in a triple-zeta basis, and MP2 in a quadruple-zeta one, in the DFT code (7 atoms): 481 s on 16 vCPUs (AMD EPYC).", "PBE0 single points without and with spin–orbit coupling, in the DFT code, 2 runs (2 to 5 atoms): 3 to 159 s each on 4 vCPUs (AMD EPYC).", "CCSD(T) in a triple-zeta basis, and MP2 in a quadruple-zeta one, in the DFT code, in which at least one calculation stopped for want of memory (5 atoms): 298 s on 16 vCPUs (AMD EPYC).", "CCSD(T) in a triple-zeta basis, and MP2 in a quadruple-zeta one, in the DFT code (5 atoms): 560 s on 32 vCPUs (AMD EPYC).", "CCSD(T) in a triple-zeta basis, and MP2 in a quadruple-zeta one, in the DFT code (2 atoms): 3 s on 4 vCPUs (AMD EPYC).", "search for the saddle point, with the learned potential OrbMol-v2 (7 atoms): 50 s on 4 vCPUs (AMD EPYC).", "PBE0-D3(BJ) saddle search and vibrations, in the DFT code (7 atoms): 339 s on 8 vCPUs (AMD EPYC).", "ωB97M-V saddle search, relaxations and vibrations, in the DFT code (7 atoms): 228 s on 16 vCPUs (AMD EPYC)."]}